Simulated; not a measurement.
{"formula": "C7H9AuCl2N", "space_group": "C2/m", "property": "Bader charges", "method": {"name": "r²SCAN+rVV10, with Bader's analysis of the density", "program": "our DFT code", "known_error": "In our tests on over 100 crystals, our DFT code's and VASP's mean charges of an element differed by 0.01 e in the median, and by about 0.3 e at most, in perchlorates, where our DFT code's match a calculation with all the electrons."}, "notes": ["Sites are numbered by element in the order of the structure's list, and are given only where an element's atoms differ by 0.05 e or more.", "A Bader charge is not an oxidation state: in a salt it's usually smaller, and in an alloy it also counts how the atoms share the space.", "Our own script averages the atoms' charges, and gives any maximum of the density on a bond between two like atoms of a non-metal or metalloid to those atoms.", "The values leave out spin–orbit coupling."], "caution": "The crystal's structure or ground state is in some doubt; see the notes after the results.", "structure": {"cell": {"a": 17.562, "b": 6.556, "c": 8.025, "beta": 109.47}, "sites": [["N", "4i", 0.1191, 0, 0.1623], ["H", "4i", 0.0136, 0, 0.3223], ["H", "4i", 0.0945, 0, 0.8279], ["H", "4i", 0.2305, 0, 0.5921], ["H", "4i", 0.3059, 0, 0.1363], ["H", "4i", 0.3425, 0, 0.4667], ["H", "8j", 0.0785, 0.1352, 0.5047], ["H", "8j", 0.1852, 0.1346, 0.8549], ["Au", "2a", 0, 0, 0], ["Au", "2b", 0, 0.5, 0], ["C", "4i", 0.0733, 0, 0.4218], ["C", "4i", 0.138, 0, 0.3405], ["C", "4i", 0.1593, 0, 0.8961], ["C", "4i", 0.1792, 0, 0.0915], ["C", "4i", 0.2179, 0, 0.4507], ["C", "4i", 0.2598, 0, 0.1986], ["C", "4i", 0.2799, 0, 0.3805], ["Cl", "4i", 0.362, 0, 0.8648], ["Cl", "4i", 0.4826, 0, 0.2731]], "relaxed_in": "r²SCAN+rVV10", "starting_structure": "a measured one from the Crystallography Open Database"}, "values": {"mean_charges_e": {"N": -1.25, "H": 0.06, "Au": 0.6, "C": 0.13, "Cl": -0.42}, "charges_of_unlike_sites_e": {"H1": 0.04, "H2": 0.04, "H3": 0.08, "H4": 0.1, "H5": 0.1, "H6": 0.05, "H7": 0.05, "Au1": 0.39, "Au2": 0.81, "C1": -0.01, "C2": 0.51, "C3": -0.02, "C4": 0.51, "C5": 0.0, "C6": -0.03, "C7": -0.03}, "mean_basin_volumes_Å3": {"N": 11.1, "H": 6.2, "Au": 21.4, "C": 9.9, "Cl": 30.1}}, "ground_state": {"method": "r²SCAN+rVV10", "program": "our DFT code", "energy_above_hull_meV_per_atom": 175, "magnetic_order": "none"}, "notes_on_the_results": {"notes": ["The remaining notes are on the crystal's structure and ground state.", "Its volume ends 8% smaller than in the measured structure from which it began. The calculation leaves out thermal and zero-point expansion.", "In our tests on crystals of molecules, so narrow a gap in r²SCAN+rVV10 was typically 25 to 40% narrower than HSE06's."]}, "run_times": {"this_property": ["Our DFT code, r²SCAN+rVV10 single point with Bader charges (40 atoms, 100 k-points): 23 s on 16 vCPUs (AMD EPYC)."]}}